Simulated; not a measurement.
{"formula": "V2Fe5SiB2", "space_group": "P4/mbm", "property": "a calculation that gave no result", "of": {"calculation": "magnetocrystalline anisotropy", "settings": {"functional": "r2SCAN", "self-consistent": false}}, "method": {"name": "magnetocrystalline anisotropy, for the crystal as relaxed in r²SCAN", "program": "dft"}, "notes": ["The remaining notes are on the crystal's structure and ground state.", "r²SCAN puts the magnetic metals Cr, Fe and Co too low in energy beside many of their compounds, so one that has been made can seem unstable, most of all where that element is among its competing phases."], "caution": "The crystal's structure or ground state is in some doubt; see the notes after the results.", "structure": {"cell": {"a": 8.4, "c": 2.743}, "sites": [["V", "4g", 0.1755, 0.6755, 0], ["Fe", "2c", 0, 0.5, 0.5], ["Fe", "8j", 0.0693, 0.2126, 0.5], ["Si", "2a", 0, 0, 0], ["B", "4g", 0.376, 0.876, 0]], "relaxed_in": "r²SCAN", "starting_structure": "a calculated one from the Alexandria database"}, "ground_state": {"method": "r²SCAN", "program": "dft", "energy_above_hull_meV_per_atom": 184, "magnetic_order": "antiferromagnetic", "kind_of_order_is_decided_in_this_method": false}, "notes_on_the_results": {"notes": ["The anisotropy is not settled, since the spins' response to spin–orbit coupling comes out unstable. An unstable response may be the method's fault, or the calculated collinear order may be no minimum.", "The remaining notes are on the crystal's structure and ground state.", "The magnetic order is undecided, since the lowest states are too close to rank with confidence. DFT often gives a metal weak moments that the real one lacks, so this one's may not be real."]}, "run_times": {"this_calculation": ["r²SCAN single point with force-theorem magnetic anisotropy, stopped by an error, 3 runs (20 atoms, 256 k-points, spin-polarised): 3.3 to 5.0 min each on 16 vCPUs (AMD EPYC), summing to 12 min."]}}